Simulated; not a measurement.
{"formula": "CaPdSi3", "space_group": "I4mm", "property": "relaxed structure and formation energy", "method": {"name": "r²SCAN", "program": "dft", "known_error": "On alloys and other crystals with few anions or none in our tests, it missed measured formation enthalpies by 0.05 eV per atom and volumes by 1.5% on average. Its competing phases and elements may have used any of our builds. Put on one zero, their energies agreed within 0.13 meV per atom in nine of ten, but about one magnetic run in fifty ended in another state."}, "notes": ["A learned potential took the relaxation's first steps, and DFT finished it. No distortion of lower symmetry was looked for, except any that an order of spins or orbitals brings, so the crystal may be unstable against one.", "The hull is built from a list of measured and predicted phases of these elements, in the same method. Most of those were relaxed by a learned potential and then loosely by DFT, which in a few left the potential's cell as it was.", "In our tests the cohesive energies of 22 transition metals missed by 0.4 eV per atom on average, and a compound carries its elements' errors in proportion.", "The states at the Fermi level are averaged over about 0.1 eV.", "A label such as Si1 counts that element's sites, in the structure's order.", "The formation energy is relative to fcc Ca, fcc Pd (ferromagnetic in r²SCAN, unlike the real metal; the moments lower that metal by about 10 meV per Pd atom) and diamond Si.", "Our list of phases has no other structure of this formula, so none was compared."], "structure": {"cell": {"a": 4.197, "c": 9.989}, "sites": [["Ca", "2a", 0, 0, 0], ["Pd", "2a", 0, 0, 0.3622], ["Si", "2a", 0, 0, 0.6029], ["Si", "4b", 0, 0.5, 0.2419]], "relaxed_in": "r²SCAN", "before_relaxation": {"source": "a calculated one from the Alexandria database", "space_group": "I4mm", "cell": {"a": 4.189, "c": 10.166}, "sites": [["Ca", "2a", 0, 0, 0], ["Pd", "2a", 0, 0, 0.3644], ["Si", "2a", 0, 0, 0.6014], ["Si", "4b", 0, 0.5, 0.2422]]}}, "values": {"formation_energy_eV_per_atom": -0.52, "energy_above_hull_meV_per_atom": 45, "cohesive_energy_eV_per_atom": 4.56, "band_gap_eV": 0.0, "states_at_fermi_level_per_eV_per_atom": 0.29, "unenhanced_sommerfeld_coefficient_mJ_per_K2_per_mol_of_atoms": 0.69, "density_g_per_cm3": 4.36, "volume_Å3_per_atom": 17.59, "magnetic_order": "none", "dimensions_of_bonding": 3, "is_polar": true, "nearest_neighbours_Å": {"Pd–Si": 2.4, "Ca–Si": 3.14}, "neighbours": {"Ca": "12 Si (4 at 3.14, 4 at 3.20 and 4 at 3.32 Å) and 4 Pd at 3.27 Å [1 more Si at 3.97 Å]", "Pd": "5 Si (1 at 2.40 and 4 at 2.42 Å) and 4 Ca at 3.27 Å", "Si1": "1 Pd at 2.40 Å, 4 Si at 2.52 Å and 4 Ca at 3.14 Å", "Si2": "2 Pd at 2.42 Å, 2 Si at 2.52 Å and 4 Ca (2 at 3.20 and 2 at 3.32 Å) [4 more Si at 2.97 Å]"}, "lowest_mixture_of_other_formulas": [{"formula": "Ca2PdSi3", "space_group": "P6/mmm", "share_of_atoms": 0.4, "formation_energy_eV_per_atom": -0.733, "structure_is_by_analogy": true}, {"formula": "CaPd2Si2", "space_group": "I4/mmm", "share_of_atoms": 0.333, "formation_energy_eV_per_atom": -0.815, "structure_is_from": "the Materials Project"}, {"formula": "Si", "share_of_atoms": 0.267}], "energy_above_that_mixture_meV_per_atom": 45}, "notes_on_the_results": {"notes": ["The relaxed crystal is itself among the listed phases, one built by analogy with a form of CaPtSi₃.", "No moments survive from a start with parallel spins."]}, "run_times": {"relaxation_and_ground_state": ["The learned potential PET-MAD, first guess at the structure, which DFT may not use (5 atoms): 10 s on 4 vCPUs (AMD EPYC).", "r²SCAN single point, 4 runs (5 atoms): from 7 s (128 k-points, spin-polarised) to 12 s (400 k-points, spin-polarised, light settings) on 4 vCPUs (AMD EPYC), summing to 38 s.", "r²SCAN relaxation (5 atoms, 512 k-points, 5 steps): 14 s on 4 vCPUs (AMD EPYC).", "r²SCAN single point with band energies (5 atoms, 512 k-points, bands at 210 k-points): 11 s on 4 vCPUs (AMD EPYC).", "Together these used 4.9 vCPU-minutes."]}}